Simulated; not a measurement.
{"material": "amorphous Ta₅₈Ti₄₂ oxide", "family": "optical oxide films and glasses", "design": {"base": "Ta", "second": "Ti", "second_percent": 42, "third": null, "third_percent": 0, "fourth": null, "fourth_percent": 0}, "nominal_atomic_percent": {"O": 69.6, "Ta": 17.63, "Ti": 12.77}, "method": "One cell of this glass, which learned potentials quenched from the melt and DFT then relaxed. One cell's values scatter about the glass's. Springs kept the hot anions from pairing. So fast a quench leaves more disorder than a real glass has, and the composition may really crystallise or unmix. VASP then calculated the cells in r²SCAN+rVV10 at one k-point, without spin. A cell counts as relaxed if no force is over 0.15 eV/Å. A learned potential proposes how the ions follow a strain or a field, and directions in which it slides are pinned. That can leave one cell's modulus a fifth too high. The moduli are Voigt's averages, an upper bound. Neighbours are counted within 1.32 times the cation's usual distance to its three nearest anions, and their means are over the cations. The mean bond length averages each kind of bond's median. The formation energy is from the elements' crystals and molecules, whose runs had their own cutoff and k-meshes, with no correction. The electrons' responses are plain r²SCAN's. The spectrum is of independent electrons on a finer mesh, with the empty bands raised by HSE06's shift. Tauc's line is fitted where α is 30,000 to 200,000 per cm, and no gap is given where it ends well below the cells' lowest transitions. The index is at 633 nm, from ε∞ in a finite field, with that spectrum's dispersion.", "check_against_measurements": {"summary": "Against measurements on dense films and bulk glasses of oxides and oxynitrides, this method's mean error, and its root-mean-square error in a change, were: density 1% low and 5% (45 cases); Young's modulus 18% low and 21% (29 cases); index 1% high and 3% (34 cases); dielectric constant κ 3% low and 37% (76 cases); Tauc gap 13% low and 23% (31 cases, and 1 with no value). Over amorphous materials of all sorts, they were 1% high and 2% for 50 bond lengths, and 1% high and 13% for 53 coordination numbers. No formation energy or thermal conductivity was compared.", "properties": {"density": {"bar": "met", "least_change_taken_as_resolved": "12%"}, "Young's modulus": {"bar": "missed, with an error in a change of 21% (23% among films), against a bar of 11% and 64% for predicting no change", "least_change_taken_as_resolved": "26%"}, "refractive index": {"bar": "missed, with an error in a change of 4.1% among films, against a bar of 3.5% and 19% for predicting no change", "least_change_taken_as_resolved": "7%"}, "dielectric constant κ": {"bar": "missed, with an error in a change of 37% (45% among films), against a bar of 15% and 90% for predicting no change", "least_change_taken_as_resolved": "57%"}, "Tauc gap": {"bar": "missed, with an error in a change of 23%, against a bar of 9% and 39% for predicting no change", "least_change_taken_as_resolved": "26%"}, "mean bond length": {"bar": "missed, with an error in a change of 2.7% among films, against a bar of 2% and 22% for predicting no change", "least_change_taken_as_resolved": "4%"}, "mean coordination number": {"bar": "missed, with an error in a change of 13% (15% among films), against a bar of 10% and 69% for predicting no change", "least_change_taken_as_resolved": "17%"}}}, "atoms_in_the_cell": {"O": 71, "Ta": 18, "Ti": 13}, "density_g_per_cm3": 6.741, "youngs_modulus_gpa": 116.411, "mean_coordination": 5.774, "mean_bond_length_angstrom": 1.96, "formation_energy_ev_per_atom": -3.133, "static_dielectric_constant": 24.522, "refractive_index": 2.288, "tauc_gap_ev": 4.158, "bulk_modulus_gpa": 91.454, "shear_modulus_gpa": 45.196, "electronic_dielectric_constant": 4.973, "hse06_gap_between_levels_at_gamma_ev": 4.233, "failures": [], "structure_from_the_learned_potential": {"cubic_cell_side_angstrom": 10.734, "positions_angstrom": {"O": [[8.419, 0.572, 6.377], [0.721, 0.756, 6.992], [8.585, 3.559, 10.618], [9.488, 9.111, 7.025], [3.581, 10.064, 2.499], [10.663, 6.666, 6.136], [3.13, 1.618, 7.437], [1.016, 9.457, 8.55], [5.897, 0.556, 1.862], [3.54, 8.945, 9.345], [9.998, 7.323, 9.106], [5.572, 8.638, 1.09], [7.634, 8.073, 8.409], [9.107, 5.942, 0.144], [6.76, 2.744, 6.033], [7.757, 5.477, 2.289], [0.033, 9.56, 0.499], [0.789, 10.542, 2.878], [9.227, 10.046, 4.217], [6.013, 0.727, 7.628], [7.284, 1.222, 10.677], [1.484, 6.623, 8.901], [6.105, 5.455, 5.839], [5.607, 3.902, 3.712], [3.682, 7.317, 2.071], [9.391, 3.549, 6.798], [3.698, 2.944, 5.555], [6.481, 9.945, 9.578], [1.522, 3.581, 6.875], [4.026, 8.614, 4.683], [4.062, 2.036, 2.883], [5.994, 3.614, 10.201], [10.265, 1.601, 10.491], [1.181, 6.495, 1.063], [5.55, 0.753, 4.822], [7.517, 5.098, 8.328], [9.059, 10.47, 9.034], [1.741, 1.93, 1.495], [8.602, 0.134, 1.638], [2.483, 0.379, 4.856], [7.682, 1.444, 3.921], [5.117, 3.294, 7.876], [2.526, 4.41, 2.295], [5.285, 7.035, 8.048], [9.908, 2.562, 2.369], [0.799, 9.141, 5.735], [10.586, 4.374, 9.097], [10.404, 1.727, 5.082], [8.414, 6.701, 4.652], [8.232, 8.652, 0.563], [7.173, 2.952, 1.815], [3.693, 5.285, 7.668], [3.725, 6.303, 10.231], [1.73, 0.785, 9.743], [8.317, 4.081, 4.36], [3.618, 10.019, 7.021], [6.672, 9.392, 3.356], [3.309, 5.622, 4.262], [1.775, 2.696, 3.973], [6.84, 9.355, 6.159], [5.341, 5.108, 1.378], [0.119, 5.064, 3.487], [9.838, 7.91, 2.812], [5.809, 6.931, 3.457], [6.653, 6.446, 10.51], [2.507, 3.391, 9.587], [0.526, 4.08, 0.707], [4.455, 0.993, 9.724], [7.828, 2.355, 8.478], [2.382, 7.742, 6.973], [1.37, 7.382, 3.829]], "Ta": [[10.005, 9.672, 2.25], [6.89, 10.085, 0.675], [3.703, 3.882, 3.841], [7.204, 4.717, 0.662], [3.189, 0.039, 8.777], [7.578, 9.875, 7.876], [5.76, 5.241, 7.584], [1.654, 2.018, 5.89], [0.408, 7.896, 7.569], [10.352, 6.684, 4.26], [2.56, 0.767, 2.932], [8.568, 2.593, 5.374], [4.955, 8.591, 3.053], [7.043, 5.593, 4.049], [10.167, 10.525, 5.848], [3.444, 7.192, 8.583], [6.173, 1.981, 9.316], [0.224, 5.843, 10.303]], "Ti": [[7.227, 10.409, 4.747], [8.237, 7.414, 9.983], [2.273, 6.297, 2.672], [5.262, 1.802, 6.297], [8.892, 3.836, 8.502], [3.073, 3.552, 7.922], [4.964, 6.68, 0.725], [0.69, 3.527, 2.526], [6.087, 1.953, 2.974], [10.71, 10.549, 9.73], [2.724, 9.226, 5.745], [8.768, 2.08, 1.003], [1.201, 2.528, 10.583]]}}, "structure_relaxed_by_dft": {"cubic_cell_side_angstrom": 10.73, "positions_angstrom": {"O": [[8.431, 0.569, 6.376], [0.71, 0.757, 7.007], [8.585, 3.541, 10.624], [9.496, 9.1, 7.027], [3.575, 10.076, 2.482], [10.668, 6.653, 6.155], [3.116, 1.615, 7.437], [1.036, 9.463, 8.549], [5.896, 0.576, 1.87], [3.53, 8.924, 9.344], [10.013, 7.34, 9.146], [5.552, 8.645, 1.082], [7.645, 8.04, 8.373], [9.073, 5.922, 0.114], [6.754, 2.717, 6.02], [7.764, 5.477, 2.299], [0.035, 9.559, 0.486], [0.786, 10.531, 2.867], [9.225, 10.023, 4.205], [6.019, 0.721, 7.631], [7.264, 1.216, 10.673], [1.478, 6.611, 8.887], [6.115, 5.443, 5.848], [5.611, 3.918, 3.71], [3.677, 7.32, 2.074], [9.414, 3.511, 6.812], [3.702, 2.932, 5.547], [6.499, 9.897, 9.575], [1.522, 3.588, 6.863], [4.028, 8.634, 4.676], [4.062, 2.046, 2.891], [5.995, 3.644, 10.184], [10.257, 1.608, 10.496], [1.172, 6.495, 1.066], [5.556, 0.743, 4.809], [7.545, 5.094, 8.326], [9.059, 10.473, 9.017], [1.73, 1.948, 1.493], [8.591, 0.14, 1.644], [2.486, 0.389, 4.856], [7.694, 1.445, 3.918], [5.112, 3.272, 7.87], [2.531, 4.417, 2.29], [5.289, 7.023, 8.062], [9.903, 2.557, 2.389], [0.801, 9.136, 5.74], [10.608, 4.337, 9.114], [10.415, 1.71, 5.065], [8.415, 6.733, 4.658], [8.231, 8.652, 0.595], [7.179, 2.963, 1.819], [3.694, 5.282, 7.66], [3.706, 6.281, 10.229], [1.719, 0.817, 9.733], [8.322, 4.099, 4.396], [3.629, 10.023, 7.021], [6.681, 9.396, 3.308], [3.3, 5.635, 4.273], [1.774, 2.702, 3.974], [6.856, 9.354, 6.138], [5.346, 5.124, 1.386], [0.128, 5.067, 3.497], [9.829, 7.883, 2.791], [5.811, 6.946, 3.465], [6.648, 6.465, 10.508], [2.503, 3.408, 9.578], [0.515, 4.093, 0.724], [4.459, 0.964, 9.725], [7.821, 2.346, 8.48], [2.386, 7.746, 6.969], [1.368, 7.406, 3.833]], "Ta": [[9.989, 9.655, 2.242], [6.883, 10.086, 0.688], [3.7, 3.894, 3.834], [7.224, 4.736, 0.657], [3.17, 0.016, 8.784], [7.584, 9.863, 7.874], [5.775, 5.232, 7.599], [1.655, 2.008, 5.892], [0.401, 7.895, 7.569], [10.355, 6.689, 4.27], [2.539, 0.776, 2.926], [8.568, 2.579, 5.374], [4.947, 8.597, 3.033], [7.05, 5.609, 4.061], [10.171, 10.52, 5.84], [3.431, 7.165, 8.569], [6.155, 1.996, 9.312], [0.22, 5.837, 10.297]], "Ti": [[7.243, 10.393, 4.719], [8.231, 7.436, 9.973], [2.26, 6.302, 2.675], [5.249, 1.777, 6.287], [8.902, 3.816, 8.506], [3.066, 3.554, 7.914], [4.948, 6.682, 0.712], [0.678, 3.526, 2.536], [6.073, 1.971, 2.986], [10.716, 10.557, 9.725], [2.73, 9.233, 5.741], [8.743, 2.07, 1.022], [1.181, 2.556, 10.574]]}}, "run_times": ["melt and quench on the learned potential PET-MAD-S 1.6 (with VASP's single points, to correct its pressure), 6 runs (102 atoms): 4,856 to 12,454 s each on 4 vCPUs (AMD EPYC, Intel Xeon).", "r²SCAN+rVV10 relaxation in VASP, 6 runs (102 atoms): 874 to 2,028 s each on 16 vCPUs (AMD EPYC, Intel Xeon).", "r²SCAN response to a field in VASP, 4 runs (102 atoms): 1,545 to 2,918 s each on 16 vCPUs (AMD EPYC, Intel Xeon).", "r²SCAN+rVV10 force constants in VASP, 4 runs (102 atoms): 640 to 1,084 s each on 16 vCPUs (AMD EPYC).", "r²SCAN+rVV10 elastic constants in VASP, 6 runs (102 atoms): 1,020 to 2,391 s each on 16 vCPUs (AMD EPYC, Intel Xeon).", "HSE06 levels in VASP, 4 runs (102 atoms): 311 to 452 s each on 16 vCPUs (AMD EPYC).", "r²SCAN optical spectrum in VASP, 4 runs (102 atoms): 550 to 1,140 s each on 16 vCPUs (AMD EPYC, Intel Xeon)."]}